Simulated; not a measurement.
{"formula": "LiGaThCl6", "space_group": "P-31c", "property": "electric field gradients and quadrupole couplings", "method": {"name": "r²SCAN+rVV10", "program": "dft", "known_error": "In our tests on 74 crystals, 83 quadrupole couplings of various elements lay typically 10% from the measured ones, and within 25% four times in five, though small ones can be far off."}, "notes": ["The gradients are for atoms at rest. Vzz is the tensor's principal value of largest size. A coupling is the size of eQVzz/h, for the isotope's tabulated quadrupole moment Q (Stone, IAEA, INDC(NDS)-0833, 2021).", "Spin–orbit coupling is left out, which can move the gradients at and beside Th. In our tests it moved some heavy elements' by next to nothing, and Bi's in Bi₂Se₃ by over half.", "We haven't compared a gradient at Th with measurement, so the known error doesn't cover it.", "The remaining notes are on the crystal's structure and ground state.", "The gap of a halide in r²SCAN+rVV10 is typically 25 to 35% too narrow, by our tests.", "With spin–orbit coupling a gap in r²SCAN+rVV10 is usually too narrow, so it needn't be nearer the real one than the gap without."], "caution": "Some of these results are doubtful; see the notes after them.", "values": {"sites": {"Li": {"Vzz_1e21_V_per_m2": -0.016, "asymmetry": 0.0, "isotope": "7Li", "quadrupole_coupling_size_MHz": 0.016, "highest_NQR_line_MHz": 0.008}, "Ga": {"Vzz_1e21_V_per_m2": -0.022, "asymmetry": 0.0, "isotope": "69Ga", "quadrupole_coupling_size_MHz": 0.091, "highest_NQR_line_MHz": 0.046}, "Th": {"Vzz_1e21_V_per_m2": 7.17, "asymmetry": 0.0, "isotope": "229Th", "quadrupole_coupling_size_MHz": 539, "highest_NQR_line_MHz": 162}, "Cl": {"Vzz_1e21_V_per_m2": -3.31, "asymmetry": 0.9, "Vzz_axis": "at 78° to its shortest bond (to Li)", "isotope": "35Cl", "quadrupole_coupling_size_MHz": 6.53, "highest_NQR_line_MHz": 3.68}}}, "structure": {"cell": {"a": 6.768, "c": 12.692}, "sites": [["Li", "2c", "1/3", "2/3", 0.25], ["Ga", "2b", 0, 0, 0], ["Th", "2d", "2/3", "1/3", 0.25], ["Cl", "12i", 0.0132, 0.3681, 0.132]], "relaxed_in": "r²SCAN+rVV10", "starting_structure": "a calculated one from the Alexandria database"}, "ground_state": {"method": "r²SCAN+rVV10", "program": "dft", "energy_above_hull_meV_per_atom": 96, "magnetic_order": "none"}, "notes_on_the_results": {"notes": ["By Löwdin's projections, Cl's p orbital along the axis of Vzz holds 1.86 electrons, and the two across it 1.78 each on average. These counts move charge from anions to cations, so they compare only between sites with like neighbours, and to about 0.03 electron. In our tests an imbalance of under 0.2 electron followed the gradient poorly.", "Where the asymmetry is near 1, Vzz's sign and axis say little."]}, "run_times": {"this_property": ["r²SCAN+rVV10 single point with electric field gradients (18 atoms, 75 k-points): 35 s on 4 vCPUs (Intel Xeon).", "r²SCAN+rVV10 single point (18 atoms, 75 k-points): 52 s on 4 vCPUs (Intel Xeon).", "Together these used 5.8 vCPU-minutes."]}}